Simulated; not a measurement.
{"material": "Pnma IrGe(001) on Cmcm ZrGe₂(010)", "family": "joints between two conductors", "design": {"substrate": "ZrGe2", "film": "IrGe", "fit": 1}, "method": "One abrupt interface between two stoichiometric slabs in vacuum, at 0 K, with the film strained to the substrate. Indices are on the axes of each space group's standard setting. Each crystal was relaxed beforehand in r²SCAN+rVV10 in VASP. The learned potential PET-MAD ranked its faces and endings, and with D3 chose the arrangement, and but for magnetic metals and some other magnets set the film's thinning and inner displacements and each slab's far face, which DFT holds as they are. r²SCAN+rVV10 in our DFT code (PAW, 480 eV, dipole correction) relaxed up to 6 Å on each side of the interface, and the same atoms of each slab alone, for up to three pairs of endings. The values are those of the pair with the highest work of separation less the cost of its two cuts, which is the potential's less what the bare slabs gain in DFT.", "check_against_measurements": {"summary": "The works were compared with published values for 30 pairs. The 6 pairs of solid elements, whose values rest on estimated surface energies, were 0.27 J/m² off (root mean square), but the 24 of a metal on a carbide, nitride or boride, mostly measured as liquid drops and then raised by 28% (the median by which the solid metals' calculated surface energies exceed their liquids' measured surface tensions), were 1.3 J/m² too high on average, and their differences hardly beat predicting none (1.15 against 1.26 J/m²). The work functions of 41 faces, nearly all of elements, were 0.31 eV off, and 0.11 eV too low on average. Works between other compounds, and the distance, are unchecked. About a fifth of the library was added after this comparison: most of its magnets, ordered alloys and semimetals, every crystal of over 24 atoms, and those with Pr, Nd or a noble gas.", "properties": {"work of separation": {"bar": "missed, with an error in a change of 1.18 J/m², against a bar of 0.45 and 1.44 for predicting no change", "least_change_taken_as_resolved": "1.45 J/m²"}, "contact potential": {"bar": "missed, with an error in a change of 0.41 eV, against a bar of 0.30 and 0.82 for predicting no change", "least_change_taken_as_resolved": "0.45 eV"}}}, "warnings": ["Nothing tests how far the two crystals would react in time, or whether this interface could be grown. Other faces, endings or oxygen contents can give very different values."], "caution": "Some of these results are doubtful; see the notes after them.", "substrate": {"formula": "ZrGe2", "space_group": "Cmcm", "lattice_lengths_A": [3.81, 15.131, 3.762], "face": "(010)", "cells_in_the_ending": 1, "outer_planes_before_relaxing": "Zr, Ge at 0.7 Å, Ge at 2.5 Å", "on_the_relaxed_bare_face": "each element's outermost atom lies at a depth of 0.0 Å for Ge and 0.1 Å for Zr", "bare_work_function_eV": 3.69}, "film": {"formula": "IrGe", "space_group": "Pnma", "lattice_lengths_A": [5.56, 3.551, 6.255], "face": "(001)", "cells_in_the_ending": 1, "outer_planes_before_relaxing": "Ge, Ir at 0.8 Å, Ir at 1.3 Å, Ge at 2.2 Å", "on_the_relaxed_bare_face": "each element's outermost atom lies at a depth of 0.0 Å for Ge and 0.9 Å for Ir", "note": "The lattice lengths are the unstrained crystal's, and the bare levels the strained film's.", "bare_work_function_eV": 4.69}, "fit": "3 cells of IrGe(001) on 4 of ZrGe₂(010), with [100] along [101], in 57.3 Å² and 96 atoms; the film is strained by +0.6% and −3.8% in the plane and +1.6% along its normal", "values": {"work_of_separation_J_per_m2": 2.92, "shortest_distance_across_A": 2.51, "contact_potential_eV": 1.0}, "standard_errors": {}, "definitions": {"work_of_separation_J_per_m2": "The energy to part the interface into two relaxed slabs, with the film still strained.", "shortest_distance_across_A": "The shortest distance between an atom of the substrate and one of the film.", "contact_potential_eV": "The film's work function less the substrate's, on the bare faces that join."}, "search": ["the learned potential PET-MAD, with D3's dispersion, relaxed 30 placings of 3 pairs of endings, and has a work of separation of 2.76 J/m² for this one", "ZrGe₂ ends, before relaxing and in one cell of its face, in Zr, Ge at 0.7 Å, Ge at 2.5 Å", "IrGe ends, before relaxing and in one cell of its face, in Ge, Ir at 0.8 Å, Ir at 1.3 Å, Ge at 2.2 Å"], "other_endings": ["in the same DFT with ZrGe₂ ending in Ge, Zr at 0.7 Å, Ge₂ at 2.9 Å, which ranks 0.45 J/m² behind: contact potential +0.40 eV and work of separation 2.43 J/m², with a bare work function of 4.29 eV for ZrGe₂ and Ge–Ge nearest across (its joined cell's furthest atom, of Ge, moved 0.51 Å)", "in the same DFT with ZrGe₂ ending in Ge₂, Zr at 2.2 Å, Ge at 2.9 Å, which ranks 0.63 J/m² behind: contact potential −0.61 eV and work of separation 2.30 J/m², with a bare work function of 5.30 eV for ZrGe₂ and Ge–Ge nearest across (its joined cell's furthest atom, of Ge, moved 0.75 Å)"], "bonding": "shortest distance across 2.51 Å (Ir–Ge, the film's atom first); contacts within 1.17 times their covalent radii and 0.7 Å of both atoms' shortest: Ir–Ge 7.0 per nm² at 2.51–2.73 Å, Ge–Ge 5.2 per nm² at 2.56–2.78 Å, Ge–Zr 14.0 per nm² at 2.62–3.23 Å, Ir–Zr 10.5 per nm² at 2.97–3.44 Å", "structure": {"cell_A": [[3.762, 3.81, 0.0], [-7.525, 7.62, 0.0], [0.0, 0.0, 40.32]], "symbols": "Ge Ge Zr Ge Ge Zr Ge Ge Zr Ge Ge Zr Ge Ge Zr Ge Ge Zr Ge Ge Zr Ge Ge Zr Ge Ge Zr Ge Ge Zr Ge Ge Zr Ge Ge Zr Ge Ge Zr Ge Ge Zr Ge Ge Zr Ge Ge Zr Ge Ir Ir Ge Ge Ir Ir Ge Ge Ir Ir Ge Ge Ir Ir Ge Ge Ir Ir Ge Ge Ir Ir Ge Ge Ir Ir Ge Ge Ir Ir Ge Ge Ir Ir Ge Ge Ir Ir Ge Ge Ir Ir Ge Ge Ir Ir Ge", "substrate_atoms": 48, "positions_from_the_learned_potential_A": [[-2.82, 5.71, 7.09], [-0.94, 3.81, 7.11], [-0.94, 5.71, 9.4], [-2.82, 3.8, 9.89], [-0.94, 3.81, 11.74], [-2.82, 5.72, 12.47], [-2.82, 7.62, 14.64], [-0.94, 5.72, 14.65], [-0.95, 3.7, 16.81], [-2.64, 5.78, 17.73], [-0.93, 5.67, 20.5], [-2.72, 7.71, 20.09], [-2.82, 9.52, 7.09], [-0.94, 7.62, 7.11], [-4.71, 5.71, 9.4], [-2.82, 7.61, 9.89], [-0.94, 7.62, 11.74], [-2.82, 9.52, 12.47], [-6.58, 7.62, 14.64], [-4.7, 5.72, 14.65], [-0.95, 7.74, 16.82], [-2.96, 9.5, 17.73], [-4.65, 5.83, 19.28], [-6.71, 7.63, 19.76], [0.94, 1.9, 7.09], [-4.7, 7.62, 7.11], [-4.71, 9.52, 9.4], [-6.59, 7.61, 9.89], [-4.7, 7.62, 11.74], [0.94, 1.9, 12.47], [0.94, 3.81, 14.64], [-4.7, 9.52, 14.65], [-4.69, 7.54, 16.81], [1.16, 1.92, 17.75], [-4.77, 9.5, 20.5], [0.86, 3.73, 20.13], [0.94, 5.71, 7.09], [2.82, 3.81, 7.11], [-0.94, 1.9, 9.4], [0.94, 3.8, 9.89], [2.82, 3.81, 11.74], [0.94, 5.72, 12.47], [-2.82, 3.81, 14.64], [-0.94, 1.9, 14.65], [2.8, 3.87, 16.79], [0.67, 5.66, 17.68], [-1.02, 1.84, 18.99], [-2.8, 3.79, 19.7], [2.21, 2.48, 33.23], [-0.17, 2.62, 32.5], [1.74, 4.55, 32.05], [0.35, 0.61, 31.2], [0.57, 3.35, 30.23], [2.97, 3.24, 29.39], [1.09, 1.34, 28.87], [-1.33, 1.42, 28.02], [2.24, 2.53, 27.04], [-0.18, 2.59, 26.14], [1.69, 4.49, 25.63], [0.29, 0.58, 24.73], [0.5, 3.29, 23.79], [2.77, 3.44, 22.73], [1.2, 1.28, 22.37], [-1.05, 1.78, 21.54], [-0.3, 5.02, 33.23], [-2.68, 5.16, 32.5], [-0.77, 7.09, 32.05], [-2.16, 3.15, 31.2], [-1.94, 5.89, 30.23], [0.46, 5.78, 29.39], [-1.42, 3.88, 28.87], [-3.84, 3.96, 28.02], [-0.26, 5.07, 27.04], [-2.61, 5.1, 26.22], [-0.78, 7.06, 25.7], [-2.17, 3.1, 24.75], [-1.88, 5.85, 23.92], [0.6, 5.64, 22.84], [-1.5, 4.03, 22.35], [-0.24, 7.79, 22.02], [-2.81, 7.56, 33.23], [-5.19, 7.7, 32.5], [-3.28, 9.63, 32.05], [-4.66, 5.69, 31.2], [-4.45, 8.43, 30.23], [-2.05, 8.32, 29.39], [-3.93, 6.42, 28.87], [-6.35, 6.5, 28.02], [-2.77, 7.61, 27.04], [-5.25, 7.77, 26.22], [-3.31, 9.62, 25.69], [-4.61, 5.76, 25.01], [-4.5, 8.47, 23.91], [-2.09, 8.3, 23.34], [-3.89, 6.44, 22.61], [-2.58, 10.17, 22.05]], "relaxed_positions_A": [[-2.82, 5.71, 7.09], [-0.94, 3.81, 7.11], [-0.94, 5.71, 9.4], [-2.82, 3.8, 9.89], [-0.94, 3.81, 11.74], [-2.82, 5.72, 12.47], [-2.82, 7.62, 14.64], [-0.94, 5.72, 14.65], [-0.97, 3.7, 16.82], [-2.63, 5.76, 17.74], [-0.94, 5.66, 20.55], [-2.7, 7.73, 20.04], [-2.82, 9.52, 7.09], [-0.94, 7.62, 7.11], [-4.71, 5.71, 9.4], [-2.82, 7.61, 9.89], [-0.94, 7.62, 11.74], [-2.82, 9.52, 12.47], [-6.58, 7.62, 14.64], [-4.7, 5.72, 14.65], [-0.95, 7.72, 16.83], [-2.96, 9.51, 17.74], [-4.63, 5.82, 19.25], [-6.68, 7.62, 19.77], [0.94, 1.9, 7.09], [-4.7, 7.62, 7.11], [-4.71, 9.52, 9.4], [-6.59, 7.61, 9.89], [-4.7, 7.62, 11.74], [0.94, 1.9, 12.47], [0.94, 3.81, 14.64], [-4.7, 9.52, 14.65], [-4.69, 7.54, 16.82], [1.13, 1.92, 17.73], [-4.75, 9.49, 20.55], [0.89, 3.74, 20.2], [0.94, 5.71, 7.09], [2.82, 3.81, 7.11], [-0.94, 1.9, 9.4], [0.94, 3.8, 9.89], [2.82, 3.81, 11.74], [0.94, 5.72, 12.47], [-2.82, 3.81, 14.64], [-0.94, 1.9, 14.65], [2.81, 3.88, 16.8], [0.71, 5.64, 17.66], [-1.01, 1.83, 19.03], [-2.82, 3.75, 19.73], [2.2, 2.51, 33.27], [-0.17, 2.64, 32.54], [1.73, 4.57, 32.08], [0.35, 0.63, 31.23], [0.56, 3.38, 30.26], [2.96, 3.27, 29.42], [1.08, 1.36, 28.9], [-1.33, 1.45, 28.06], [2.24, 2.55, 27.07], [-0.19, 2.61, 26.17], [1.68, 4.52, 25.67], [0.29, 0.61, 24.78], [0.5, 3.33, 23.81], [2.79, 3.44, 22.79], [1.19, 1.3, 22.41], [-1.04, 1.79, 21.58], [-0.31, 5.05, 33.27], [-2.68, 5.18, 32.54], [-0.78, 7.11, 32.08], [-2.16, 3.17, 31.23], [-1.94, 5.92, 30.26], [0.45, 5.81, 29.42], [-1.43, 3.9, 28.9], [-3.84, 3.99, 28.06], [-0.27, 5.09, 27.07], [-2.61, 5.11, 26.26], [-0.78, 7.1, 25.74], [-2.18, 3.11, 24.78], [-1.85, 5.88, 23.95], [0.59, 5.66, 22.81], [-1.51, 4.03, 22.4], [-0.24, 7.87, 22.05], [-2.82, 7.59, 33.27], [-5.19, 7.72, 32.54], [-3.28, 9.65, 32.08], [-4.67, 5.71, 31.23], [-4.45, 8.46, 30.26], [-2.05, 8.35, 29.42], [-3.93, 6.44, 28.9], [-6.35, 6.53, 28.06], [-2.78, 7.63, 27.07], [-5.26, 7.79, 26.27], [-3.3, 9.65, 25.74], [-4.6, 5.79, 25.04], [-4.5, 8.53, 23.95], [-2.08, 8.34, 23.37], [-3.87, 6.49, 22.72], [-2.53, 10.2, 22.06]], "largest_force_eV_per_A": 0.07}, "notes_on_the_results": {"warnings": ["The joined cell has rearranged, moving an atom of Ge in ZrGe₂ by 1.3 Å, and another search could end elsewhere."]}, "run_times": ["structure search with the learned potential PET-MAD and D3 (96 atoms): 116 s on 16 vCPUs (Intel Xeon).", "r²SCAN+rVV10 relaxation of a slab in our DFT code, 7 runs (48 to 96 atoms): 37 to 667 s each on 16 vCPUs (AMD EPYC, Intel Xeon).", "r²SCAN+rVV10 single point of a slab in our DFT code, 7 runs (48 to 96 atoms): 67 to 458 s each on 16 vCPUs (AMD EPYC, Intel Xeon)."]}